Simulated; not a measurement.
{"formula": "Ba7Cu3H17", "space_group": "P31c", "property": "relaxed structure and formation energy", "method": {"name": "r²SCAN", "program": "dft", "known_error": "On compounds other than oxides and halides in our tests, it missed measured formation enthalpies by 0.06 eV per atom and volumes by 1.6% on average. Its competing phases and elements may have used any of our builds. Put on one zero, their energies agreed within 0.13 meV per atom in nine of ten, but about one magnetic run in fifty ended in another state."}, "notes": ["A learned potential took the relaxation's first steps, and DFT finished it. No distortion of lower symmetry was looked for, except any that an order of spins or orbitals brings, so the crystal may be unstable against one.", "The hull is built from a list of measured and predicted phases of these elements, in the same method. Most of those were relaxed by a learned potential and then loosely by DFT, which in a few left the potential's cell as it was.", "In our tests the cohesive energies of 22 transition metals missed by 0.4 eV per atom on average, and a compound carries its elements' errors in proportion.", "The formation energy leaves out zero-point energy, which matters with so much hydrogen.", "A label such as Ba1 counts that element's sites, in the structure's order.", "The formation energy is relative to bcc Ba, fcc Cu and H₂ molecules.", "Our list of phases has no other structure of this formula, so none was compared.", "The gap in r²SCAN is typically 20 to 30% too narrow, by our tests."], "values": {"formation_energy_eV_per_atom": -0.519, "energy_above_hull_meV_per_atom": 1, "cohesive_energy_eV_per_atom": 2.95, "band_gap_eV": 1.85, "gap_is_direct": false, "least_direct_gap_eV": 1.91, "density_g_per_cm3": 4.34, "volume_Å3_per_atom": 16.56, "magnetic_order": "none", "dimensions_of_bonding": 3, "is_polar": true, "nearest_neighbours_Å": {"Cu–H": 1.62, "H–H": 2.33, "Ba–H": 2.49}, "neighbours": {"Ba1": "11 H (5 at 2.49 to 2.67 and 6 at 3.16 to 3.32 Å)", "Ba2": "10 H at 2.58 to 2.96 Å", "Ba3": "10 H at 2.66 to 3.26 Å and 3 Cu (1 at 3.18, 1 at 3.21 and 1 at 3.28 Å)", "Cu": "4 H (1 at 1.62, 2 at 1.63 and 1 at 1.65 Å) [CuH₄ tetrahedron, angles 103 to 114°]", "H1 and H2": "1 H at 2.33 Å and 4 Ba at 2.49 to 2.67 Å", "H3": "1 Cu at 1.62 Å and 5 Ba (2 at 2.83 to 2.90 and 3 at 3.25 to 3.32 Å)", "H4": "1 Cu at 1.65 Å and 3 Ba (1 at 2.68, 1 at 2.72 and 1 at 2.75 Å)", "H5": "1 Cu at 1.63 Å and 5 Ba at 2.90 to 3.16 Å", "H6": "4 Ba at 2.63 to 2.68 Å", "H7": "1 Cu at 1.63 Å and 4 Ba at 2.84 to 3.26 Å"}, "lowest_mixture_of_other_formulas": [{"formula": "BaCuH3", "space_group": "Cmc2_1", "share_of_atoms": 0.556, "formation_energy_eV_per_atom": -0.427, "structure_is_by_analogy": true}, {"formula": "BaH2", "space_group": "Pnma", "share_of_atoms": 0.444, "formation_energy_eV_per_atom": -0.637, "structure_is_from": "the Materials Project"}], "energy_above_that_mixture_meV_per_atom": 1}, "structure": {"cell": {"a": 11.74, "c": 7.491}, "sites": [["Ba", "2b", "1/3", "2/3", 0], ["Ba", "6c", 0.104, 0.5445, 0.4803], ["Ba", "6c", 0.1235, 0.2714, 0.8362], ["Cu", "6c", 0.1595, 0.8185, 0.2482], ["H", "2b", "1/3", "2/3", 0.3329], ["H", "2b", "1/3", "2/3", 0.6437], ["H", "6c", 0.074, 0.6712, 0.1666], ["H", "6c", 0.0865, 0.9006, 0.1835], ["H", "6c", 0.0991, 0.404, 0.1593], ["H", "6c", 0.1236, 0.4975, 0.822], ["H", "6c", 0.1705, 0.823, 0.4654]], "relaxed_in": "r²SCAN", "before_relaxation": {"source": "a calculated one from the Materials Project", "space_group": "P31c", "cell": {"a": 11.815, "c": 7.508}, "sites": [["Ba", "2b", "1/3", "2/3", 0], ["Ba", "6c", 0.104, 0.5447, 0.4809], ["Ba", "6c", 0.1218, 0.2712, 0.8383], ["Cu", "6c", 0.1585, 0.817, 0.251], ["H", "2b", "1/3", "2/3", 0.3329], ["H", "2b", "1/3", "2/3", 0.6436], ["H", "6c", 0.0787, 0.672, 0.1633], ["H", "6c", 0.085, 0.898, 0.1872], ["H", "6c", 0.0969, 0.4004, 0.1635], ["H", "6c", 0.1233, 0.4975, 0.8228], ["H", "6c", 0.1703, 0.8205, 0.4677]]}}, "notes_on_the_results": {"notes": ["Through its 11 H, Ba1 shares faces with 9 Ba, edges with 3 Ba and 3 Cu, and corners with 6 Ba. Through its 10 H, Ba2 shares faces with 8 Ba, edges with 3 Ba and 2 Cu, and corners with 3 Ba and 2 Cu. Through its 10 H, Ba3 shares faces with 5 Ba and 2 Cu, edges with 4 Ba and 1 Cu, and corners with 7 Ba and 1 Cu. Through its 4 H, Cu shares faces with 2 Ba, edges with 4 Ba, and corners with 3 Ba.", "The relaxed crystal is itself among the listed phases, one from the Materials Project, and the Materials Project or the COD lists a sample in its space group.", "No moments survive from a start with parallel spins.", "The band gap is indirect, from a point near k = (0.25, 0, 0) to a point near k = (0.67, −0.33, 0.06). At their nearest, the two edges' k-points lie 0.24 Å⁻¹ apart. The least direct gap lies at a point near k = (0.51, −0.23, 0.02). Here k is in the reciprocal axes of the conventional cell."]}, "run_times": {"relaxation_and_ground_state": ["The learned potential PET-MAD, first guess at the structure, which DFT may not use (54 atoms): 21 s on 4 vCPUs (AMD EPYC).", "r²SCAN single point, 2 runs (54 atoms): 17 s (12 k-points, spin-polarised) and 20 s (80 k-points) on 16 vCPUs (AMD EPYC).", "r²SCAN relaxation (54 atoms, 12 k-points, 5 steps): 16 s on 16 vCPUs (AMD EPYC).", "r²SCAN single point with band energies, 5 runs (54 atoms, 12 k-points): from 18 s (bands at 10 k-points) to 55 s (bands at 38 k-points) on 16 vCPUs (AMD EPYC), summing to 2.9 min.", "Together these used 62 vCPU-minutes."]}}